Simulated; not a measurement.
{"material": "amorphous Al₁O₁.₀₉N₀.₂₇ on GaAs", "family": "amorphous insulators on silicon, germanium and other cubic channels", "design": {"channel": "GaAs", "host": "Al", "guest": null, "share": 0.3, "nitrogen": 0.2}, "what": "band alignment of amorphous Al₁O₁.₀₉N₀.₂₇ and GaAs(001), as the mean of 10 stacks", "method": "A stack is periodic, with two abrupt interfaces on GaAs(001), and has no native oxide, interlayer or hydrogen. No fixed charge is added. Both of the channel's faces end in Ga. The insulator has just enough extra anions to take the electrons of the faces' cut bonds. The insulator was melted and quenched between the faces by the learned potential PET-MAD, with every mass set to 25 u, under restraints that keep the channel whole, its back bonds free of anions, the anions apart and the film unpolarised. Then r²SCAN relaxed it for up to about eight steps at one k-point, with the channel's inner planes held, and lined up the two sides by the potentials at their atoms. The insulator's edges are medians over 6 cells of the glass alone, which PET-MAD quenched and r²SCAN relaxed. They are from PBE0 with 1/ε∞ of exact exchange, in one snapshot of PET-MAD's zero-point and 300 K vibrations. The channel's edges are HSE06's at r²SCAN's lattice, with the valence edge raised as spin–orbit coupling raises r²SCAN's. The code is our DFT code, but for the channel's lattice and spin–orbit shift and the glass's ε∞, which are VASP's. VASP is version 6.6.1, in our patched build r9 for the channel, and our patched build r10 for the permittivity. Stacks and cells of the glass are tested by their structures, with limits of our own, and those that fail are left out of the means. A stack fails if no chain of bonds leads through its insulator, if it holds a molecule of N₂, or if it partly crystallised. A cell of the glass fails for either of the last two reasons, and also counts as partly crystallised if neighbouring cations' bond-order vectors q₆ overlap by over 0.5 on average. One with a bond between two anions is also run in r²SCAN on 2×2×2 k-points, and fails unless it has a gap of at least 0.5 eV there. Any that fail several tests are counted under only one. The method's own check against measurements was made without these tests. PET-MAD gives forces in two ways, as the gradient of its energy and by a quicker direct prediction, which needn't agree with it. The glass alone was quenched with the gradient. The stacks, and the glasses in the method's own check against measurements, were quenched with the direct forces. On average, the middles of the stacks' films are 94% as dense as the glass. The optical permittivity is from r²SCAN in VASP.", "check_against_measurements": {"summary": "This method failed its check, against internal photoemission from one group on 12 channels and photoemission from seven groups on silicon. Between channels, a change in the insulator's conduction edge over the channel's valence edge was 0.68 eV off (root mean square), where 0.5 was allowed and predicting no change gives 0.70. A change of insulator was 0.69 eV off for electrons, against 0.64, and 0.87 for holes, against 0.92. Without silica, both were about twice as far off as predicting no change. Against internal photoemission, the conduction edges of insulators other than silica lay 0.5 eV too low on silicon, on average, and 0.5 eV too high on germanium. Barriers for holes were 0.7 eV too high on average, and Al₂O₃'s and HfO₂'s on silicon 0.9 to 2.3 eV too high. Nine of the alloy channels weren't compared, SiGe among them. The channel's gap, which the barrier for electrons subtracts, is unchecked, as are the density, the permittivity and the bonds.", "properties": {}}, "caveats": ["The potential feels no long-range field, and it sets where the ions near the interface end up, and so the interface's dipole. Melting eight pairs again in r²SCAN moved their mean barriers by up to 0.7 eV, and the standard errors leave that out.", "A stack has a gap if r²SCAN gives it over 0.3 eV at its one k-point. The others are averaged in, and the mean is unsound if they are the majority.", "By our own rule, a cell is partly crystallised if its cations' strongest Bragg peak is over half a perfect crystal's. Glassy ones have 0.15 to 0.4 of it, and some lie between.", "The hybrid's gaps of these glasses can miss those of real films by about 2 eV either way. Silica's is 9.9 eV against a measured 8.9 (Afanas'ev and Stesmans, 2000)."], "against_photoemission": "This very pair wasn't compared. In the check's Al₂O₃ on GaAs, the insulator's conduction edge over the channel's valence edge is 0.12 eV below one group's measured value, and the barrier for holes is 1.19 eV above what follows from that group's gap of the insulator. Nitrogen moves the valence edge, and this design may miss by another amount.", "percent_of_stacks_with_a_gap": 90.0, "channel_gap_ev": 1.231, "values": {"electron_barrier_ev": 1.878, "hole_barrier_ev": 2.767, "insulator_gap_ev": 5.876, "density_g_cm3": 2.942, "optical_permittivity": 2.98}, "standard_errors_of_sampling": {"electron_barrier_ev": 0.111, "hole_barrier_ev": 0.141, "insulator_gap_ev": 0.108, "density_g_cm3": 0.034, "optical_permittivity": 0.022}, "standard_deviation_between_stacks_ev": 0.343, "with_the_glass_edges_from": {"r2scan": {"electron_barrier_ev": 1.218, "hole_barrier_ev": 1.283}, "hse06": {"electron_barrier_ev": 1.41, "hole_barrier_ev": 1.999}, "dielectric_dependent_pbe0_at_rest": {"electron_barrier_ev": 2.019, "hole_barrier_ev": 2.872}}, "tests_of_the_structures": {"stacks": {"calculated": 10, "passed": 10}, "cells_of_the_glass": {"calculated": 6, "passed": 6}}, "definitions": "The barrier for holes is the channel's valence edge less the insulator's, and that for electrons is the insulator's conduction edge less the channel's. By our own rule, the glass's valence edge passes over one filled level for every 20 anions, which in oxides usually puts it 0.2 to 0.7 eV under the highest, and with nitrogen can put it further. Its conduction edge passes over up to as many empty levels that are spread over fewer than ten atoms.", "run_times": ["r²SCAN and HSE06 on the channel's crystal in our DFT code (8 atoms): 46 s on 16 vCPUs (Intel Xeon).", "melt and quench of the insulator on the channel with PET-MAD, 10 runs (262 atoms): 598 to 1,761 s each on 16 vCPUs (AMD EPYC, Intel Xeon).", "r²SCAN relaxation of the stack in our DFT code, 10 runs (262 atoms): 193 to 485 s each on 16 vCPUs (Intel Xeon).", "melt, quench and vibrations of the glass with PET-MAD, on its energy's gradient, 6 runs (130 atoms): 3,386 to 4,934 s each on 4 vCPUs (Intel Xeon).", "r²SCAN relaxation of the glass in our DFT code, 6 runs (130 atoms): 61 to 313 s each on 16 vCPUs (AMD EPYC, Intel Xeon).", "levels of the glass in our DFT code, once with HSE06 and twice with dielectric-dependent PBE0, 6 runs (130 atoms): 132 to 241 s each on 16 vCPUs (AMD EPYC)."]}